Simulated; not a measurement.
{"formula": "AgBi2Se3Cl", "space_group": "P2_1/m", "property": "refractive index and optical absorption", "method": {"name": "r²SCAN+rVV10 by independent particles, moved to HSE06's gap, without excitons, local fields, phonons or spin–orbit coupling", "program": "dft", "known_error": "In our tests on 54 crystals with direct gaps over 1.2 eV, it missed the refractive index measured below the gap by 3% on average, while Abbe numbers were about a quarter too high, and absorption near the edge was often only half the measured."}, "notes": ["If p, d or f levels of Bi form a band edge, spin–orbit coupling mixes them, which can brighten a weak or forbidden transition, though not one that parity forbids, and can shrink the spread between polarisations.", "The onsets share the error of HSE06's gap. In our tests on 56 compounds of Tl, Pb or Bi, HSE06 without spin–orbit coupling missed the measured gap by 0.5 eV on average, and was usually too wide.", "The remaining notes are on the crystal's structure and ground state.", "r²SCAN+rVV10 puts Cu's and Ag's filled d levels too high, so such a compound's gap is typically 0.6 to 1.1 eV too narrow, and can close.", "With spin–orbit coupling a gap in r²SCAN+rVV10 is usually too narrow, so it needn't be nearer the real one than the gap without."], "caution": "Some of these results are doubtful; see the notes after them.", "structure": {"cell": {"a": 8.025, "b": 4.105, "c": 11.145, "beta": 104.13}, "sites": [["Ag", "2e", 0.0488, 0.25, 0.4136], ["Bi", "2e", 0.1912, 0.25, 0.9329], ["Bi", "2e", 0.5334, 0.25, 0.3425], ["Se", "2e", 0.0458, 0.25, 0.151], ["Se", "2e", 0.2024, 0.25, 0.6649], ["Se", "2e", 0.69, 0.25, 0.5884], ["Cl", "2e", 0.5948, 0.25, 0.9021]], "relaxed_in": "r²SCAN+rVV10", "starting_structure": "a measured one from the Crystallography Open Database"}, "values": {"refractive_index_at_long_wavelengths": 3.57, "electronic_permittivity": 12.7, "refractive_index_at_589_nm": 4.71, "refractive_index_at_589_nm_by_polarisation": {"at 51° from a": 4.0, "along b": 4.74, "at 37° from c": 5.3}, "birefringence_at_long_wavelengths": 0.519, "birefringence_at_589_nm": 1.303, "abbe_number": null, "onset_of_direct_absorption_at_1_per_μm_eV": 1.69, "onset_above_band_gap_eV": 0.58, "onset_of_direct_absorption_at_10_per_μm_eV": 1.98, "direct_absorption_at_589_nm_per_μm": 18, "efficiency_of_an_ideal_solar_cell_0.5_μm_thick_by_direct_absorption_percent": 16.7}, "ground_state": {"method": "r²SCAN+rVV10", "program": "dft", "energy_above_hull_meV_per_atom": 0, "magnetic_order": "none"}, "notes_on_the_results": {"notes": ["Every transition is moved up by 0.36 eV, which makes the least direct gap 1.65 eV, as in HSE06. The band gap in HSE06 is 1.10 eV, and without phonons nothing is absorbed between the two.", "The transition across r²SCAN+rVV10's least direct gap, at Γ, is forbidden or nearly so: its Kane energy 2|p|²/m is under 0.01 eV. The first transition at that point whose mean Kane energy is 1 eV or more lies 0.55 eV higher.", "Some polarisation reaches 1 per μm at 1.67 eV, and at 1.83 eV all of them do, a spread of 0.17 eV. The first polarisation lies at 3° from c and the last along b, 90° apart.", "Up to 9 eV, the mean ε₂, smoothed, has a peak of 19 at 3.2 eV.", "Light of 589 nm lies above the direct gap, so the index there is the real part of a complex one, which we haven't tested and which can change fast with the wavelength. The mean index rises by 0.2483 from 656 to 486 nm, for an Abbe number of 14.9, which doesn't count, since the crystal absorbs at or near those wavelengths.", "Sunlight (AM1.5G) offers 44.2 mA/cm² above the band gap of 1.10 eV, of which a film 500 nm thick on a mirror, with no reflection at its front, absorbs 22.9 by direct transitions. With only the radiative loss of a perfect absorber with that gap, a film's efficiency would be 16.7%. With so indirect a gap a real film also absorbs with a phonon's help, as silicon does, and could be far more efficient.", "Spin–orbit coupling, which is left out, narrows the least direct gap by 0.61 eV, and may move the onsets by as much. A solar cell's efficiency could be far from this one."]}, "run_times": {"this_property": ["HSE06 single point with band energies (14 atoms, 48 k-points, bands at 8 k-points): 66 s on 16 vCPUs (AMD EPYC).", "HSE06 single point (14 atoms, 48 k-points): 4.0 min on 16 vCPUs (AMD EPYC).", "r²SCAN+rVV10 single point with independent-particle optics, 2 runs (14 atoms, 100 k-points): 19 s (1 k-point for the optics, 22 empty bands) and 9.0 min (65 empty bands) on 16 vCPUs (AMD EPYC).", "Together these used 3.8 vCPU-hours."]}}